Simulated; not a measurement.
{"formula": "Cs2Ag3Br5", "space_group": "C2/m", "property": "spin–orbit splittings at the band edges", "method": {"name": "r²SCAN with spin–orbit coupling", "program": "dft", "known_error": "In our tests on 11 semiconductors with no atom heavier than tellurium, r²SCAN's split-off energies were typically 5% under the measured ones (in Carrier and Wei, arXiv:cond-mat/0403409), while its gaps are usually too narrow, and its spin splittings have had only one test against measurement (Sakano et al., arXiv:1205.3005)."}, "notes": ["The bands, and so the gap, were made self-consistent with spin–orbit coupling, with no atom moved.", "The crystal has an inversion, which with time reversal keeps every level twofold, so no band's spins are split.", "Coordinates of k are in the reciprocal axes of the conventional cell.", "The remaining notes are on the crystal's structure and ground state.", "r²SCAN+rVV10 puts Cu's and Ag's filled d levels too high, so such a compound's gap is typically 1 to 2 eV too narrow, and can close."], "values": {"r²SCAN_gap_without_the_coupling_eV": 2.39, "r²SCAN_gap_with_the_coupling_eV": 2.38, "valence_top_at": "near k = (1, 0.39, −0.5)", "conduction_bottom_at": "Γ", "valence_spin_splitting_meV": 0, "valence_spin_splitting_coefficient_α_eV_Å": 0, "conduction_spin_splitting_meV": 0, "conduction_spin_splitting_coefficient_α_eV_Å": 0}, "structure": {"cell": {"a": 15.896, "b": 4.424, "c": 9.714, "beta": 112.29}, "sites": [["Cs", "4i", 0.1739, 0, 0.7128], ["Ag", "2a", 0, 0, 0], ["Ag", "4i", 0.4463, 0, 0.7424], ["Br", "2d", 0, 0.5, 0.5], ["Br", "4i", 0.1569, 0, 0.3237], ["Br", "4i", 0.3886, 0, 0.0382]], "relaxed_in": "r²SCAN+rVV10", "starting_structure": "a calculated one, made by putting other elements into a structure from the Materials Project or the Crystallography Open Database and relaxing it with the learned potential PET-OMat"}, "ground_state": {"method": "r²SCAN+rVV10", "program": "dft", "energy_above_hull_meV_per_atom": 8, "magnetic_order": "none"}, "notes_on_the_results": {"notes": ["Without the coupling, neither edge is a threefold level that lies clear of the other bands, so no split-off energy is given."]}, "run_times": {"this_property": ["r²SCAN single point, 2 runs (10 atoms): 10 s (36 k-points) and 17 s (120 k-points) on 4 vCPUs (Intel Xeon).", "r²SCAN single point with band energies (10 atoms, 36 k-points, bands at 86 k-points): 9 s on 16 vCPUs (Intel Xeon).", "r²SCAN single point with band energies, 2 runs (10 atoms, 36 k-points): 10 s (bands at 15 k-points) and 14 s (bands at 35 k-points) on 4 vCPUs (Intel Xeon).", "r²SCAN+SOC single point with band energies (10 atoms, 36 k-points, with a search for the band edges over many further k-points): 25 s on 16 vCPUs (Intel Xeon).", "Together these used 12 vCPU-minutes."]}}